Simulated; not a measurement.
{"film": "amorphous In₂O₃ (in cells of 150 atoms)", "defect": "a proton", "series": "Protons in whole cells of amorphous oxides, from film to film", "method": "Plane-wave PAW DFT in our DFT code, at the one k-point (¼, ¼, ¼) and at the film's own fixed lattice. r²SCAN found the structures, with the middle of a smooth cutoff at 330 eV in the searches and then at 540 eV. HSE06, DD-PBE0 and HISS are single points at those structures, at 510 eV. DD-PBE0 has 1/ε∞ = 0.238 of exact exchange, by the film's calculated ε∞, and HISS is a double range-separated hybrid. An even number of electrons was relaxed without spin, and then tested for a lower magnetic state in r²SCAN, but not in the hybrids. \"HSE06, relaxed\" has each structure converged again in HSE06. The search alone was at the k-point (½, ½, ½). A site is named by the metals about its O in the perfect film. The proton was relaxed from three starts on every O, and from more on the lower ones, with no anneal of the film. The hydride was relaxed in holes throughout the cell, and again about the lowest. A minimum or a hop wasn't kept if its atoms that move over 0.5 Å are 20 or more, and form a chain across the cell, and so join their own images. A glass can relax for good when it's disturbed. So at low or limiting minima the defect was undone and the film relaxed, and any gain of over 0.05 eV was added back there, and at each minimum that is nearer to that film than to the first. That test can miss a gain, so a low site may still owe some of its depth to one. It can also find a gain that a form hadn't taken, which puts that form too high. At −1, H was also searched throughout the cell as a hydroxyl beside two electrons that metals trap, mostly by drawing two metals together as the O between them made way, or by making room for a lone pair on any Sn, Sb or Ge. That search was at (¼, ¼, ¼), and passed over any form whose undoing left the glass itself lower. Each such form has its own correction for images. It had no hops, so how fast it arises is unknown. Hops between those minima were then tried in rounds, the likeliest to carry the flow first, by nudged elastic bands or from guessed saddles, and each saddle was converged and relaxed down both sides. It gets the lesser of their gains, and lies no lower than either. A converged elastic band also joins its own ends, at its top, and a low one that failed to was run longer, with twice the images. A band can step over a narrow saddle or a gain, or pass through a minimum or a hop that spans the cell, and so may join its ends too low. The search paired only minima whose O lie within 3.5 Å in the perfect film, and tried at most two hops between two O. But the film can shift two O together, so a last stage also allowed pairs whose O lie further apart, and any hop that was guessed to be low. It tried those that were likely to lower the way across, in up to six rounds. The long-range barrier is the top of the lowest way that was found from a site to its own periodic image, over the cell's lowest site, without the zero-point energy. The diffusivity D is that of one defect in equilibrium on the whole periodic network, as the mean of three axes. The search aims at the lowest way in any direction, so D is often that of one channel, which repeats from cell to cell. Rates are from harmonic transition-state theory with quantum modes and no thermal expansion, times Skodje and Truhlar's tunnelling factor for a parabolic barrier. A prefactor is one saddle's rate divided by exp(−barrier/kT), so it includes the zero-point energy, which the barrier leaves out. Every method's rate has r²SCAN's prefactor, in which any other mode within 15 cm⁻¹ of zero counts as 15. The modes are the whole cell's, at the search's settings. A site's share of the time includes its vibrations' free energy, and a rate from the lowest site counts only for that site's share. Only the sites and saddles that matter most were converged at 540 eV, and have their own hybrids and modes. The rest keep the search's energies, moved as those moved on average, though a hybrid can reorder them by a few tenths of an eV. A linear fit of ours, of the hybrids' energies to interatomic distances, then picked any further minima of charge +1 that a hybrid might put under the lowest, and up to three of those were converged too. One was passed over if it lay in another relaxed film, or if its own or a neighbour's undoing showed a gain in r²SCAN, or by that fit one of over half its depth in a hybrid. No value is the fit's. It also picked saddles to converge, where their assumed heights made a hybrid's way across seem too low or too high. A step's free energy is never taken as lower than that of either end. Where unconverged minima more than halved D in that way, the weightiest were converged too. A missed hop would make D too low, and a missed deeper site too high. A real film also has rarer and deeper sites than one cell, and other defects that trap, so fewer defects should move more slowly there. A formation energy has the Fermi level at the same method's conduction edge, with the atoms at rest, counts O from ½O₂ and H from ½H₂, and has Kumagai and Oba's correction for a charge's images, as the mean over the cell's converged structures at that charge. The level is the Fermi level at which the lowest forms that were found at the two charges tie, wherever they lie in the cell. It's counted from that edge, so one in the gap is negative. D at the edge is for the Fermi level at the conduction edge, if the proton freely becomes the cell's lowest hydride or, where that was searched, its lowest hydroxyl beside two trapped electrons, which are assumed not to move. It counts H's own three modes in each. A hydride can in fact hop, which may raise it by several decades where the (+1/−1) level is in the gap, while a lower form at −1 would lower it. A metal counts as bonded to O and to H within 2.65 and 2.45 Å for In. A bond to O is broken or made if it passes that by 0.15 Å on both sides.", "film's_making": "The film is modelled by 6 cubic and periodic cells of 150 atoms, with no surface and no hydrogen of their own. They're fully oxidised (In at +3), so no cation dopes them, and they have no carriers. A learned potential cooled each from a melt, at 30 K/ps from 1,900 to 700 K, at no pressure. 6 more of this film's cells were dropped for beginning to crystallise. r²SCAN relaxed the cells to zero pressure, though a cube keeps a shear stress, mostly of 1 to 2 GPa, and aged them: it put a vacancy (neutral, and +2) or a proton at each O, or a hydride beside each metal atom, relaxed, undid that and relaxed again, and kept forms that were over 0.04 eV lower with no O–O or metal–metal bond. A wider search can still find lower ones. A sputtered or ALD film isn't made so, and its structure may differ.", "known_errors": "The following tests are of the same methods in amorphous In–Ga–Zn oxides, and not in this film. In six cells of different compositions, r²SCAN's search went on with more starts at every O and about 70% more hops, but within its limits on which minima it pairs. That moved the barrier by at most 0.04 eV (3%), and D at 300 °C by at most 0.4 of a decade. An anneal by a learned potential, of 32 ps at up to 900 K, then led to a deeper site in two, by 0.12 and 0.18 eV (9 and 15% of the barrier, and about a decade in D), or in all six, by up to 0.5, if changes that span the cell count. In 14 cells the lowest site and the two weightiest saddles were converged again in a cell eight times as large, in r²SCAN at the lower cutoff and with no new search. The heights of 27 saddles moved by 0.12 eV (root mean square; 9% of the mean barrier), and by up to 0.3, while 1 didn't converge. None of those cells was of lowered density. Some of a site's depth in a hybrid may be a gain of the film's that r²SCAN lacks. The remaining tests were of single hops in such films. At the full cutoff and with opposite finite differences, 12 hops' r²SCAN prefactors moved by 0.08 of a decade (root mean square; 20%), but the harmonic approximation itself wasn't tested. At the same structures, 31 r²SCAN barriers differed in VASP by 0.05 eV (root mean square; 6%). Against the RPA at the same structures, 36 barriers of defects with H were on average 12% lower in r²SCAN, and 7 to 8% in HSE06 and DD-PBE0, while HISS's scattered by 12%. For 24 of bare vacancies, the root mean square difference was 5% in HSE06 and DD-PBE0, 10% in r²SCAN and 14% in HISS.", "lab_check": "Nothing that this method gives for defects in this film has been checked against measurements. Against six measured amorphous oxides with Sn or Mg, HSE06's gaps were on average 31% too narrow, and HISS's and DD-PBE0's 12 and 15% off (root mean squares). What follows is of the same method in oxides of In, Ga and Zn alone. For H⁺ in crystalline In₂O₃, HSE06's diffusivity at 450 °C was 6 times the measured one, within our bar of 30 times, but its activation energy was 44% (0.21 eV) too high, which misses our bar of 25%. In amorphous InGaZnO₄, HSE06's diffusivity (a geometric mean of eight cells) was off from four measured ones by a factor of 12 (from the logarithms' root mean square), within the bar of 30, being about 12 times too low at 100 °C and 19 times too high at 400. Its activation energy was 54% (0.44 eV) over the slope through those four, which misses the bar of 25%, and the other methods' were 46 to 68% over. The search was widened after the first comparison, in which HSE06 had a factor of 14 and 61%. The four are from one study, by way of a later paper's figure, of films rich in H whose ratio we took to be 1:1:1, and don't lie on one line: deuterium's slope up to 200 °C is 0.89 eV, and H's from 300 °C is 1.29. In crystalline ZnO, where we set no bar as measured slopes disagree, HSE06's diffusivity at 300 °C was about 85 times two measured ones, which traps may lower. Models of films' anneals and transistors' drift that were built on like calculations have missed their tests against measurements.", "cell": {"name": "cell 6", "atoms": "In60 O90", "side_Å": 12.55, "film's_density_g/cm³": 7.01, "defects_per_cm³": "5e+20"}, "search": "408 relaxations and 386 tried hops (26 of them in the last stage) gave 291 minima and 293 saddles that were kept. Of those, 5 sites and 9 tops were converged at 540 eV and kept, which in r²SCAN at 300 °C have 100% of the defect's time and 33% of the resistance. The main ones are given.", "lowest_sites": [{"site": "O 115 (In3)", "hydrogen": [{"nearest_O_Å": 0.988, "next_O_Å": 1.89, "between_those_O_Å": 2.81, "nearest_O's_metals": "In at 2.26 Å (6 O), In at 2.26 Å (5 O), In at 2.43 Å (6 O)", "Bader_charge_e": 0.61}], "film's_change": {"furthest_move": "O by 0.67 Å", "move_over_0.5_Å": "1 O", "bonds_broken": "1 In–O", "bonds_made": "1 In–O"}, "over_the_lowest_eV": {"r²SCAN": 0.0, "HSE06": 0.0, "DD-PBE0": 0.0, "HISS": 0.0, "HSE06, relaxed": 0.0}, "share_of_the_defect's_time_in_r²SCAN": {"100 °C": "31%", "400 °C": "31%"}}, {"site": "O 115 (In3)", "hydrogen": [{"nearest_O_Å": 0.996, "next_O_Å": 1.77, "between_those_O_Å": 2.76, "nearest_O's_metals": "In at 2.25 Å (6 O), In at 2.26 Å (5 O), In at 2.49 Å (6 O)", "Bader_charge_e": 0.61}], "film's_change": {"furthest_move": "O by 0.30 Å"}, "over_the_lowest_eV": {"r²SCAN": 0.0, "HSE06": 0.05, "DD-PBE0": 0.05, "HISS": 0.11, "HSE06, relaxed": 0.0}, "share_of_the_defect's_time_in_r²SCAN": {"100 °C": "68%", "400 °C": "63%"}, "notes": ["Converging it again in HSE06 moved an atom by 0.5 Å, to the same structure as another site, so the two count once in relaxed HSE06."]}], "lowest_way_across_in_r²SCAN": {"steps": 18, "sites": "O 101 (In4), O 108 (In3), O 68 (In4), O 110 (In3), O 112 (In3), O 81 (In4), O 65 (In3), O 83 (In3), O 60 (In4), O 92 (In4), O 101 (In4)"}, "limiting_steps": [{"step": "the proton moves to another O", "top": "a saddle", "sites": ["In4", "In4"], "H_moves_Å": 1.18, "film's_change": {"furthest_move": "In by 0.38 Å"}, "hydrogen": [{"nearest_O_Å": 1.205, "next_O_Å": 1.26, "between_those_O_Å": 2.43, "nearest_O's_metals": "In at 2.14 Å (5 O), In at 2.16 Å (6 O), In at 2.29 Å (6 O)", "Bader_charge_e": 0.59}], "atoms_within_3.5_Å_of_the_moving_H_xyz": "H 0.00 0.00 0.00; O 0.31 0.65 -0.97; O -0.63 -0.74 0.79; In -1.27 -0.72 -1.55; In 0.73 0.30 2.29; O -0.73 1.72 1.62; In -0.89 2.52 -0.45; O -0.04 -2.58 -1.06; O -2.56 0.96 -0.58; O 2.22 1.43 1.10; In 2.26 1.53 -1.05; In -2.42 0.23 1.72; In -0.95 -3.06 0.84", "imaginary_wavenumber_cm⁻¹": 1036, "over_the_lowest_site_eV": {"r²SCAN": 1.48, "HSE06": 1.52, "DD-PBE0": 1.52, "HISS": 1.65, "HSE06, relaxed": 1.5}, "prefactor_from_r²SCAN's_lowest_site_THz": {"100 °C": 1900.0, "200 °C": 740.0, "300 °C": 410.0, "400 °C": 280.0}, "share_of_the_network's_resistance_in_r²SCAN": {"100 °C": "7%", "400 °C": "7%"}, "sets_the_barrier_in": ["r²SCAN"]}, {"step": "the proton turns on its O", "top": "a saddle", "sites": ["In4"], "H_moves_Å": 1.36, "film's_change": {"furthest_move": "In by 0.63 Å", "move_over_0.5_Å": "1 In and 1 O", "bonds_broken": "1 In–O", "bonds_made": "1 In–O"}, "hydrogen": [{"nearest_O_Å": 0.978, "next_O_Å": 1.73, "between_those_O_Å": 2.55, "nearest_O's_metals": "In at 2.14 Å (6 O), In at 2.21 Å (5 O), In at 2.25 Å (7 O)", "Bader_charge_e": 0.56}], "atoms_within_3.5_Å_of_the_moving_H_xyz": "H 0.00 0.00 0.00; O 0.95 0.16 -0.17; O -1.11 -1.32 0.11; In 0.45 -1.31 -1.65; In -0.75 0.36 2.00; O -1.54 1.75 0.57; O -0.43 0.51 -2.39; O 0.66 -1.15 2.31; In 2.48 -0.69 1.18; In -2.14 1.24 -1.46; In 1.75 1.58 -1.73; O 0.90 1.94 2.02; In -0.29 -2.81 1.42; O 1.13 -3.01 -0.44; O 3.19 1.10 -0.03; O 2.22 -0.32 -2.66", "imaginary_wavenumber_cm⁻¹": 123, "over_the_lowest_site_eV": {"r²SCAN": 1.45, "HSE06": 1.5, "DD-PBE0": 1.5, "HISS": 1.58, "HSE06, relaxed": 1.5}, "prefactor_from_r²SCAN's_lowest_site_THz": {"100 °C": 13.0, "200 °C": 12.0, "300 °C": 13.0, "400 °C": 13.0}, "share_of_the_network's_resistance_in_r²SCAN": {"100 °C": "8%", "400 °C": "5%"}}, {"step": "the proton turns on its O", "top": "a saddle", "sites": ["In3"], "H_moves_Å": 2.37, "film's_change": {"furthest_move": "O by 0.63 Å", "move_over_0.5_Å": "1 O", "bonds_broken": "2 In–O"}, "hydrogen": [{"nearest_O_Å": 0.968, "next_O_Å": 2.07, "between_those_O_Å": 2.94, "nearest_O's_metals": "In at 2.09 Å (5 O), In at 2.20 Å (5 O), In at 2.59 Å (7 O)", "Bader_charge_e": 0.54}], "atoms_within_3.5_Å_of_the_moving_H_xyz": "H 0.00 0.00 0.00; O 0.73 -0.16 -0.62; O -2.03 -0.13 0.38; In -0.81 -0.62 -1.96; In 2.13 0.54 0.93; O 0.86 2.23 0.45; In -1.29 1.24 1.77; O -0.67 -2.40 -0.46; O -0.41 -0.53 2.78; In -1.54 -1.96 1.46; O 2.00 -1.60 1.50; O -0.98 1.64 -2.28; In 1.23 -3.08 0.20; In 0.79 2.84 -1.75; O 3.40 0.46 -0.68", "imaginary_wavenumber_cm⁻¹": 402, "over_the_lowest_site_eV": {"r²SCAN": 1.45, "HSE06": 1.59, "DD-PBE0": 1.58, "HISS": 1.73, "HSE06, relaxed": 1.54}, "prefactor_from_r²SCAN's_lowest_site_THz": {"100 °C": 690.0, "200 °C": 600.0, "300 °C": 570.0, "400 °C": 560.0}, "share_of_the_network's_resistance_in_r²SCAN": {"100 °C": "7%", "400 °C": "2%"}}, {"step": "the proton turns on its O", "top": "a saddle", "sites": ["In4"], "H_moves_Å": 2.43, "film's_change": {"furthest_move": "O by 0.72 Å", "move_over_0.5_Å": "1 O", "bonds_made": "1 In–O"}, "hydrogen": [{"nearest_O_Å": 0.955, "next_O_Å": 2.17, "between_those_O_Å": 2.94, "nearest_O's_metals": "In at 2.07 Å (6 O), In at 2.12 Å (6 O)", "Bader_charge_e": 0.54}], "atoms_within_3.5_Å_of_the_moving_H_xyz": "H 0.00 0.00 0.00; O 0.10 -0.22 -0.92; O 0.38 1.73 1.25; In 0.81 -0.02 2.29; In -1.81 1.41 0.86; In 2.14 -0.56 -1.40; O 2.42 -0.48 0.91; O -1.62 -0.22 2.08; In -1.51 -0.34 -2.23; O -2.72 0.90 -0.97; O 0.55 -2.14 2.34; O 1.72 -2.62 -0.76; In 0.87 3.23 -0.22; O 1.80 2.35 -1.86", "imaginary_wavenumber_cm⁻¹": 654, "over_the_lowest_site_eV": {"r²SCAN": 1.59, "HSE06": 1.52, "DD-PBE0": 1.53, "HISS": 1.52, "HSE06, relaxed": 1.51}, "prefactor_from_r²SCAN's_lowest_site_THz": {"100 °C": 13.0, "200 °C": 13.0, "300 °C": 14.0, "400 °C": 14.0}, "share_of_the_network's_resistance_in_r²SCAN": {"100 °C": "0%", "400 °C": "1%"}, "sets_the_barrier_in": ["HSE06", "DD-PBE0", "HISS", "HSE06, relaxed"]}], "long-range_barrier_eV": {"r²SCAN": 1.48, "HSE06": 1.52, "DD-PBE0": 1.53, "HISS": 1.52, "HSE06, relaxed": 1.51}, "its_range_across_methods": {"eV": 0.05, "percent_of_their_mean": 3}, "that_barrier_plus_the_lowest_site's_formation_energy_eV": {"r²SCAN": -0.38, "HSE06": -0.3, "DD-PBE0": -0.03, "HISS": -0.02, "HSE06, relaxed": -0.27}, "level_(+1/−1)_between_the_lowest_forms,_with_H⁻_alone_at_−1,_from_the_conduction_edge_eV": {"r²SCAN": 1.48, "HSE06": 1.38, "DD-PBE0": 1.12, "HISS": 0.97, "HSE06, relaxed": 1.34}, "that_level_with_the_lower_of_H⁻_and_a_hydroxyl_beside_two_trapped_electrons_eV": {"r²SCAN": 1.07, "HSE06": 0.98, "DD-PBE0": 0.72, "HISS": 0.72, "HSE06, relaxed": 0.9}, "methods_agree_on_that_one's_sign": true, "note_on_it": "In r²SCAN and HSE06 it rests on a shallow trap, whose electrons the band may take in a larger cell.", "diffusivity": {"100 °C": {"log10_of_D_in_cm²/s": {"r²SCAN": -20.3, "HSE06": -20.6, "DD-PBE0": -20.7, "HISS": -21.5, "HSE06, relaxed": -20.2}, "range_in_decades": 1.3, "log10_of_D_at_the_edge": "the same", "proton's_over_deuteron's_in_r²SCAN": 2.2}, "200 °C": {"log10_of_D_in_cm²/s": {"r²SCAN": -16.2, "HSE06": -16.4, "DD-PBE0": -16.5, "HISS": -17.2, "HSE06, relaxed": -16.1}, "range_in_decades": 1.1, "log10_of_D_at_the_edge": "the same", "proton's_over_deuteron's_in_r²SCAN": 1.9}, "300 °C": {"log10_of_D_in_cm²/s": {"r²SCAN": -13.5, "HSE06": -13.7, "DD-PBE0": -13.7, "HISS": -14.3, "HSE06, relaxed": -13.3}, "range_in_decades": 1.0, "log10_of_D_at_the_edge": "the same", "proton's_over_deuteron's_in_r²SCAN": 1.8}, "400 °C": {"log10_of_D_in_cm²/s": {"r²SCAN": -11.6, "HSE06": -11.8, "DD-PBE0": -11.8, "HISS": -12.3, "HSE06, relaxed": -11.4}, "range_in_decades": 0.9, "log10_of_D_at_the_edge": "the same", "proton's_over_deuteron's_in_r²SCAN": 1.7}}, "Arrhenius_fit_of_D": {"activation_energy_eV": {"r²SCAN": 1.45, "HSE06": 1.47, "DD-PBE0": 1.48, "HISS": 1.53, "HSE06, relaxed": 1.47}, "log10_of_D0_in_cm²/s": {"r²SCAN": -0.8, "HSE06": -0.7, "DD-PBE0": -0.7, "HISS": -0.8, "HSE06, relaxed": -0.4}}, "notes": ["The defect was undone at 47 minima of charge +1, and the film gained under 0.05 eV at each.", "The last stage ended with some hops still worth trying."], "run_times": ["rough r²SCAN relaxations of a search, in our DFT code, 53 runs (150 atoms): 31 to 189 s each on 4 vCPUs (AMD EPYC, Intel Xeon).", "rough r²SCAN searches for saddles, from guesses or nudged elastic bands, with their descents, in our DFT code, 383 runs (151 atoms): 86 to 1,966 s each on 4 vCPUs (AMD EPYC, Intel Xeon).", "r²SCAN relaxation and single point, in our DFT code, 5 runs (151 atoms): 133 to 417 s each on 8 vCPUs (AMD EPYC, Intel Xeon).", "single points in HSE06, DD-PBE0, HISS, with the search for lower states, in our DFT code, 14 runs (151 atoms): 35 to 59 s each on one H100.", "HSE06 relaxation and single point, in our DFT code, 5 runs (151 atoms): 20 to 30 s each on one H100.", "the whole cell's rough r²SCAN force constants, by finite differences, in our DFT code, 10 runs (151 atoms): 103 to 143 s each on one H100.", "r²SCAN saddle search and single point, in our DFT code, 9 runs (151 atoms): 147 to 566 s each on 8 vCPUs (AMD EPYC, Intel Xeon).", "HSE06 saddle search and single point, in our DFT code, 9 runs (151 atoms): 26 to 36 s each on one H100.", "the whole cell's rough r²SCAN force constants, by finite differences, in our DFT code, 4 runs (151 atoms): 1,680 to 5,271 s each on 16 vCPUs (AMD EPYC, Intel Xeon).", "the molecule H₂ in each method, in our DFT code (2 atoms): 105 s on 8 vCPUs (AMD EPYC)."]}